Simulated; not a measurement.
{"fragment": "cyclo[C(CH3)(SiI2)CHCHCHCH]", "formula": "SiC6H7I2", "face": "ScSi(010)", "about": "Part of a network of reactions for the thermal atomic layer deposition of ScSi on itself. The slab was cut from the crystal at rev-vdW-DF2's lattice (a = 3.975, b = 9.870, c = 3.658 Å), and is 7.6 Å thick, with its lowest 50% of atoms held and Sc and Si outermost. In rev-vdW-DF2 it had the lowest surface energy of 26 endings of 9 low-index faces that aren't polar, each in its smallest cell, at chemical potentials midway between those of the film's equilibria with its two neighbouring solids. In rev-vdW-DF2's tests of this slab with Cl, CO and an adatom, a finer k-mesh than the energies' moved an energy of adsorption by up to 0.01 eV (0.6%), a wider cell (where the site was the same) by 0.007 eV (0.3%), and more held layers by 0.02 eV (1.1%), where the percentages are of those energies' mean size. Its low work function can bring the program's warning of density in the vacuum, but 7.5 Å more vacuum moved the energies of HN(CH₃)₂, CH₃ and Br by at most 0.001 eV (0.1% of their binding).", "method": "Plane-wave PAW DFT. rev-vdW-DF2 made the structures and vibrations, from starts that learned potentials proposed, and r²SCAN+rVV10, optB88-vdW and RPBE are single points on those structures. optB88-vdW is close kin to rev-vdW-DF2, so their agreement shows little, and RPBE has no dispersion, so it binds large fragments too weakly. A star marks what is adsorbed. Each fragment is alone in its cell on a clean face, where a film that grows is crowded and rough. Energies are electronic, with no zero-point energy unless they say so. The slab is Sc32Si32, with its lowest 32 atoms held, in a cell of 1.16 nm² by 27.5 Å, with a dipole correction. Its k-mesh is 2×2 shifted for structures and 3×3 for energies, which are extrapolated from a Gaussian smearing of 0.2 eV. Each energy had a search for lower electronic states. rev-vdW-DF2's also tested for a magnet, and the other methods have spin only where it found one. Free molecules and solids were relaxed in rev-vdW-DF2 too, in cells and meshes of their own, and each method has one cutoff for them and the slab. Atoms count as bonded within 1.22 times the sum of their covalent radii plus 0.1 Å, and hollows of different stacking aren't told apart. Wavenumbers are with the slab held still, so by the reduced mass the stretch of a bond to one of its atoms is too low, by up to about half where that atom is much the lighter.", "search": "The learned potential PET-MAD relaxed 112 starts, which were made by docking it at random sites. It then tried 96 changes to the lowest. Another learned potential relaxed 144 more starts. DFT relaxed 5 of the proposed structures.", "known_errors": ["Against 9 binding energies of H, O and small molecules on Ru, Rh and Ir, derived from measurements, the mean absolute error was 0.33 eV (29% of the mean size) in rev-vdW-DF2, 0.49 (43%) in r²SCAN+rVV10, 0.33 (29%) in optB88-vdW and 0.29 (25%) in RPBE. In rev-vdW-DF2, all of them were too strong. RPBE's error is mostly that of NH₃ and two alkanes, which it binds too weakly or not at all. In rev-vdW-DF2, 7 differences between them of over 0.2 eV (0.61 on average) were 25% off, and 100% had the right sign. So rev-vdW-DF2 missed our pass mark (0.2 eV and 25%, with differences under 50% off and 85% right in sign). Trends between faces are barely tested. No measured case had a halogen, a precursor or a large ligand, or was on Mo or a compound.", "A random 75 early fragments were searched again, about three times as hard and from another seed. In rev-vdW-DF2 that found a state over 0.1 eV lower (3% of a mean formation energy) in 6 of them, by at most 0.8 eV. The larger ones among them had had about 50 to 65 starts on PET-MAD, where later ones have 112."], "first_starts_that_became_something_else_on_PET-MAD": {"cyclo[C(CH3)(Si)CHCHCHCH]* + 2 I*": 59, "[CH3][C]12[CH][CH][CH][CH]1[Si]2[I]* + I*": 13, "cyclo[C(CH3)CH(Si)CHCHCH]* + 2 I*": 10, "cyclo[C(CH3)CH(SiI2)CHCHCH]*": 8, "others": 13}, "formation_energy_eV": {"reaction": "6 CH4(g) + SiH4(g) + 2 HI(g) → cyclo[C(CH3)(SiI2)CHCHCHCH]* + 11.5 H2(g)", "rev-vdW-DF2": 3.0, "r²SCAN+rVV10": 3.84, "optB88-vdW": 2.72, "RPBE": 5.45, "range": "2.73 eV, 73% of their mean size (1.12 eV without RPBE)", "signs": "agree"}, "in_rev-vdW-DF2": {"bonded": "I to 1 Sc; I to 2 Sc; C to 1 Sc", "bonds_to_the_slab_Å": {"I7–Sc(s)": [2.93], "I8–Sc(s)": [3.11, 3.15], "C11–Sc(s)": [2.78]}, "own_bonds_Å": {"C1–C5": 1.54, "C5–Si6": 2.03, "Si6–I7": 2.68, "Si6–I8": 2.78, "C5–C9": 1.47, "C9–C11": 1.38, "C11–C13": 1.45, "C5–C15": 1.48, "C13–C15": 1.37}, "bader_charge_e": -0.91, "bader_charges_e": {"C1": 0.02, "C5": -0.48, "Si6": 0.92, "I7": -0.54, "I8": -0.56, "C9": -0.11, "C11": -0.15, "C13": -0.03, "C15": -0.07}, "work_function_eV": {"clean": 2.93, "with_it": 3.24}, "d_band_centre_of_the_bonded_atoms_when_clean_eV": 1.38, "largest_move_of_a_slab_atom_Å": 0.12, "wavenumbers_cm-1": "22 27 37 45 57 67 72 76 86 111 130 163 187 222 238 282 314 357 560 580 691 714 746 805 845 870 898 951 1019 1022 1057 1102 1167 1199 1290 1351 1380 1422 1435 1445 1517 2919 2928 2990 3005 3054 3100 3122", "poses_and_their_eV_above_it_on_the_structures_mesh": [["I to 1 Sc; I to 2 Sc; C to 1 Sc", 0.0], ["I to 2 Sc; I to 1 Sc; C to 1 Sc; C to 2 Sc; H to 1 Sc", 0.12]], "structure_Å": "C1 0.00 0.00 5.16; H2 0.77 -0.57 4.61; H3 0.41 1.00 5.39; H4 -0.19 -0.52 6.11; C5 -1.29 0.14 4.33; Si6 -2.02 -1.75 4.38; I7 -4.30 -1.57 2.99; I8 -0.23 -2.97 2.64; C9 -1.12 0.76 3.00; H10 -0.28 0.53 2.33; C11 -2.07 1.74 2.83; H12 -2.15 2.48 2.02; C13 -2.89 1.80 4.02; H14 -3.74 2.46 4.16; C15 -2.41 0.90 4.93; H16 -2.79 0.73 5.93; Sc(s) -4.41 -1.55 0.07; Sc(s) -1.47 -4.21 0.07; Sc(s) 0.94 -1.59 0.07; Sc(s) -1.97 1.12 0.12"}, "doubts": ["Some of these results are doubtful; see the notes after them."], "notes_on_the_results": {"doubts": ["It has a pose 0.57 eV lower in rev-vdW-DF2 that counts as broken, though its Si–I distance is only 3.36 Å, so its energy depends on where a bond is taken to end.", "In DFT 3 of its 5 starts didn't stay whole, and the lowest of those became (MeCp)* + 2 I* + Si*, so this minimum may be a high and short-lived one, whose energy is no guide to how strongly the face binds it."]}, "run_times": ["a search for a fragment's poses with the learned potential PET-MAD (80 atoms): 881 s on 16 vCPUs (AMD EPYC).", "relaxations with a learned potential, and not DFT (80 atoms): 35 s on one shared H100.", "rev-vdW-DF2 relaxation of a slab, 6 runs (64 to 80 atoms): 66 to 2,934 s each on 16 vCPUs (Intel Xeon).", "rev-vdW-DF2 single point on a slab, with a search for lower electronic states, 3 runs (64 to 80 atoms): 44 to 457 s each on 16 vCPUs (AMD EPYC, Intel Xeon).", "r²SCAN+rVV10 single point on a slab, with a search for lower electronic states, 2 runs (64 to 80 atoms): 303 to 309 s each on 16 vCPUs (Intel Xeon).", "optB88-vdW single point on a slab, with a search for lower electronic states, 2 runs (64 to 80 atoms): 52 to 57 s each on 16 vCPUs (AMD EPYC, Intel Xeon).", "RPBE single point on a slab, with a search for lower electronic states, 2 runs (64 to 80 atoms): 38 to 49 s each on 16 vCPUs (AMD EPYC).", "rev-vdW-DF2 force constants of an adsorbate by finite differences in the DFT code, 3 runs (80 atoms): 580 to 1,195 s each on 16 vCPUs (AMD EPYC, Intel Xeon)."]}